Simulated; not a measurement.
{"formula": "Bi3TaO7", "space_group": "P-1", "property": "point defect", "of": {"defect": "interstitial O"}, "method": {"name": "HSE06 supercell at one k-point, with the atoms held where r²SCAN left them after a search in PBEsol, and corrected for its size", "program": "VASP 6.6.1, with our DFT code for the band gap and the permittivities, and pydefect 0.10.1 for the correction"}, "notes": ["Charges from 0 to −2 were calculated, in a supercell of 66 atoms whose images lie 10.0 Å apart. There, at one mean-value k-point, away from Γ, VASP relaxed nine defect structures with PBEsol, and then, with r²SCAN, the best at each charge that the defect held. A relaxation stops, often at its first step in the second functional, once it is predicted to gain under 4 meV more in the first or 8 meV in the second, and that gain is counted. One that runs out of steps may have up to 50 meV left. The size correction (after Kumagai and Oba) uses a static permittivity of 40 to 120 by axis.", "Only its likeliest places were calculated, so a lower one may have been missed. Only the nearest neighbours are listed, so longer bonds may be left out.", "In such a compound of Bi and Ta, HSE06's gap may be too wide as well as too narrow, and the levels' depths err with it.", "The remaining notes are on the crystal's structure and ground state.", "With spin–orbit coupling a gap in r²SCAN is usually too narrow, so it needn't be nearer the real one than the gap without."], "caution": "The crystal's structure or ground state is in some doubt; see the notes after the results.", "values": {"host_band_gap_eV": 3.73, "stable_charges": [0, -2], "further_charges_may_be_stable": true, "transition_levels": [{"charges": "0/-2", "above_valence_band_eV": 0.92, "below_conduction_band_eV": 2.8}]}, "structure": {"cell": {"a": 6.668, "b": 6.979, "c": 7.626, "alpha": 73.2, "beta": 88.99, "gamma": 75.71}, "sites": [["Bi", "2i", 0.2596, 0.4903, 0.3798], ["Bi", "2i", 0.267, 0.5361, 0.8718], ["Bi", "2i", 0.4866, 0.0135, 0.7562], ["Ta", "1a", 0, 0, 0], ["Ta", "1b", 0, 0, 0.5], ["O", "2i", 0.0894, 0.9333, 0.7672], ["O", "2i", 0.1055, 0.6987, 0.1249], ["O", "2i", 0.1008, 0.6979, 0.5294], ["O", "2i", 0.2748, 0.0418, 0.4347], ["O", "2i", 0.2743, 0.0522, 0.0319], ["O", "2i", 0.4734, 0.3346, 0.1298], ["O", "2i", 0.4743, 0.3807, 0.689]], "relaxed_in": "r²SCAN", "starting_structure": "a guess, made by putting other elements into another crystal's structure, and relaxing or resizing it with learned potentials"}, "ground_state": {"method": "r²SCAN", "program": "our DFT code", "energy_above_hull_meV_per_atom": 0, "magnetic_order": "none"}, "notes_on_the_results": {"notes": ["VASP then ran HSE06 on four of the defect's structures and on the perfect cell, with the atoms held. Those are the states that were stable in r²SCAN or might become so, and the hybrid hasn't tested any other charge. The valence-band top is the perfect cell's highest level, moved by r²SCAN's step from its k-point to the true top, and the gap of 3.7 eV is HSE06's by our DFT code. These values leave out spin–orbit coupling, which narrows the ground state's gap by 0.37 eV.", "As the Fermi level rises through the gap, the defect's charge goes from 0 to −2. (0/−2) lies 0.92 eV above the valence-band top and 2.80 eV below the conduction-band bottom. It takes more than one electron at once, but there the charge −1 lies 0.03 eV higher, so near that a negative U isn't shown. No positive state was found to be stable in the gap.", "Counting from the valence-band top, the study from r²SCAN's energies, in the same gap, has (0/−2) at 1.03 eV.", "At a charge of −2, it has 3 Bi at 2.13 to 2.24 Å and 2 O at 2.56 Å, and one O atom has moved 0.8 Å away from it. At a charge of 0, it has 2 Bi at 2.00 to 2.43 Å and 1 O at 2.36 Å, and one O atom has moved 0.9 Å away from it.", "No run was made at a positive charge, since the search stops where PBEsol shows no level of the defect's own for more holes, so such a state isn't ruled out.", "The remaining notes are on the crystal's structure and ground state.", "Learned potentials relaxed some other structures of this formula and put them higher, and DFT didn't calculate them, so one may still be lower.", "Without spin–orbit coupling, a wide gap in r²SCAN of an oxide of Bi is typically within about 10% of the measured edge of absorption."], "on_the_method": {"known_error": "This sort of defect wasn't checked systematically, but donors' levels deeper than 0.1 eV were 0.3 eV from measured ones on average, and anion vacancies' 0.5 eV."}}, "run_times": {"this_property": ["Our DFT code, r²SCAN single point (22 atoms, 36 k-points): 19 s on 4 vCPUs (AMD EPYC).", "Our DFT code, HSE06 single point with band energies (22 atoms, 18 k-points, bands at 5 k-points): 1.8 min on 16 vCPUs (AMD EPYC).", "Our DFT code, r²SCAN single point with band energies (22 atoms, 75 k-points, bands at 4 k-points): 15 s on 16 vCPUs (Intel Xeon).", "Our DFT code, r²SCAN DFPT Γ-point phonons, permittivity and Born charges with their ground state (22 atoms, 36 k-points, further k-points of its own for the field's response): 92 s on 16 vCPUs (AMD EPYC).", "Our DFT code, r²SCAN DFPT Γ-point phonons with their ground state (22 atoms, 120 k-points): 3.4 min on 16 vCPUs (AMD EPYC).", "pydefect, finite-size charge corrections, 20 runs: 2 to 6 s each on 4 vCPUs (Intel Xeon), summing to 66 s.", "Its runs, timed or not, include those on the perfect crystal, and the semilocal search for the defect's structures."]}}